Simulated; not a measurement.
{"formula": "Eu2RhTiO6", "space_group": "C2/m", "property": "magnetic ground state among collinear orders", "method": {"name": "r²SCAN", "program": "dft", "known_error": "On compounds whose moments are Eu's in our tests, it told rightly whether a magnet has a net moment or is an antiferromagnet in 40 of 65, gave a net moment to 25 of the 51 antiferromagnets, and gave moments to all 6 that have no magnetic order. Its competing phases and elements may have used any of our builds. Put on one zero, their energies agreed within 0.13 meV per atom in nine of ten, but about one magnetic run in fifty ended in another state."}, "notes": ["The moments are spins alone, and a site's is that within a sphere whose radius is about 0.4 of its atom's shortest bond.", "The polarisation is averaged over about 0.1 eV.", "r²SCAN can make the volume of a compound of divalent Eu 5% too small. It also binds trivalent Eu too weakly, by about 0.6 eV for each Eu atom beyond its usual error, in our test against measurement.", "r²SCAN can choose the wrong magnetic order in a metal."], "caution": "Some of these results are doubtful; see the notes after them.", "values": {"magnetic_order": "ferromagnetic", "kind_of_order_is_decided_in_this_method": true, "net_moment_μB_per_formula_unit": 13.0, "magnetisation_T": 1.28, "site_moments_μB": {"Eu": 6.35}, "spin_polarisation_at_fermi_level_percent": 100, "whole_band_gap_of_the_insulating_spin_eV": 1.42, "list_of_orders": [{"order": "parallel spins", "energy_meV_per_magnetic_atom": 0}, {"order": "spins opposed in all of the Eu–Eu pairs at 3.82 Å, none at 3.84 Å, none at 5.46 Å and half at 5.50 Å", "energy_meV_per_magnetic_atom": 4.7}, {"order": "spins opposed in all of the Eu–Eu pairs at 3.82 Å, all at 3.84 Å, none at 5.46 Å and none at 5.50 Å", "energy_meV_per_magnetic_atom": 4.8}, {"order": "spins opposed in half of the Eu–Eu pairs at 3.82 Å, all at 3.84 Å, all at 5.46 Å and half at 5.50 Å", "energy_meV_per_magnetic_atom": 6.4}]}, "structure": {"cell": {"a": 9.556, "b": 5.465, "c": 5.58, "beta": 125.92}, "sites": [["Eu", "4i", 0.2518, 0, 0.7629], ["Rh", "2a", 0, 0, 0], ["Ti", "2d", 0, 0.5, 0.5], ["O", "4i", 0.256, 0, 0.3393], ["O", "8j", 0.0471, 0.2529, 0.7908]], "relaxed_in": "r²SCAN", "starting_structure": "a calculated one, made by putting other elements into a structure from the Materials Project or the Crystallography Open Database and relaxing it with the learned potential PET-OMat"}, "ground_state": {"method": "r²SCAN", "program": "dft", "energy_above_hull_meV_per_atom": 11}, "notes_on_the_results": {"notes": ["By their coarse meshes of k-points, the list's energies can be several meV off.", "The crystal lies 11 meV per atom above another structure of this formula, one built by analogy with a form of Ca₂TiRuO₆, in space group P2_1/c.", "Its Eu has a moment of about 6 μB, which marks it as trivalent, or nearly so. The real trivalent ion has no moment in its ground state, since its orbital moment, which is left out here, cancels its spin. r²SCAN also puts its one empty majority-spin 4f level at or just above the Fermi level, which closes any real gap or makes it far too narrow.", "The pairs that O bridges at over 140° are Eu–O–Eu at 5.46 Å (158°) and 5.50 Å (170 to 171°).", "This is the lowest state found from 12 collinear starts. The list's distances and energies, per Eu, are from rougher runs with fewer k-points, on the structure relaxed from parallel spins. With the full k-points, and relaxed only where that promised a gain, the best other state (spins opposed in all of the pairs at 3.82 Å, all at 3.84 Å, none at 5.46 Å and none at 5.50 Å) lies 4.8 meV per Eu higher. The list leaves out further states, from +8.5 up.", "It is a half-metal, with its gap in the minority spin. r²SCAN puts europium's filled 4f states too high, which often closes a gap, and then makes its magnetic order and spin polarisation unreliable. In that functional the crystal's electrons nearly fill whole bands, so the real one may well be a semiconductor."]}}